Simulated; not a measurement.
{"formula": "Pt2SnSe3", "space_group": "P-3m1", "property": "optical response and colour of a metal", "method": {"name": "r²SCAN", "program": "dft", "known_error": "In our tests on 21 metals, its reflectance near 633 nm missed the measured one by 4 percentage points in the median, but by 19 to 28 in copper, TiN and AuAl₂, and in an earlier test by 38 in VN."}, "notes": ["The spectrum is that of independent particles, without local fields or spin–orbit coupling. The free electrons' damping isn't calculated, but taken as 0.1 eV. The transitions between bands are smeared by 0.1 eV, and their lifetimes, which would smooth peaks and dips, are left out.", "A reflectance is a flat surface's at normal incidence, and the colour is that of its mirror reflection in daylight. They and ε are means over polarisations. The film is free-standing and has that mean ε, and the sunlight is AM1.5G. The sphere is far smaller than the wavelength, and a value for a range is a mean over photon energy.", "The lowest plasmon is taken as the first energy at which ε₁ rises through zero with an ε₂ under 2, or under 5 if that zero is sharp. The strongest peak of energy loss can lie far higher. Over 8 eV ε₁ often grazes zero, so the plasmon can be many eV wide, and another zero could have counted. Its energy hasn't been tested against measurement."], "structure": {"cell": {"a": 7.592, "c": 5.191}, "sites": [["Pt", "1a", 0, 0, 0], ["Pt", "3e", 0.5, 0, 0], ["Sn", "2d", "1/3", "2/3", 0.3341], ["Se", "6i", 0.1725, 0.8275, 0.7579]], "relaxed_in": "r²SCAN", "starting_structure": "a calculated one from the Alexandria database"}, "values": {"unscreened_plasma_energy_of_free_electrons_eV": 3.69, "least_unscreened_plasma_energy_over_polarisations_eV": 3.22, "polarisation_of_plasmon_and_onset": "across c", "lowest_plasmon_eV": 19.34, "interband_onset_eV": null, "reflectance_percent": {"450 nm": 49, "550 nm": 48, "633 nm": 50, "650 nm": 49}, "permittivity_at_633_nm": {"ε1": 2.1, "ε2": 17}, "interband_ε2": {"0.5 eV": 61, "0.75 eV": 45, "1 eV": 34, "1.25 eV": 18, "1.5 eV": 14, "2 eV": 17, "3 eV": 14, "5 eV": 7.3}, "colour_CIELAB": {"L*": 75, "a*": 1, "b*": 0, "C*": 1}, "sunlight_absorbed_by_an_opaque_piece_percent": 44, "daylight_through_a_10_nm_film_percent": 27, "width_of_hyperbolic_range_eV": 0.0, "absorption_of_a_small_sphere_in_water_um2_per_um3": {"400 to 700 nm": 16, "700 to 1350 nm": 7.2}, "mean_interband_ε2_from_800_to_2500_nm": 32}, "ground_state": {"method": "r²SCAN", "program": "dft", "energy_above_hull_meV_per_atom": 121, "magnetic_order": "none"}, "notes_on_the_results": {"notes": ["The free electrons' plasma energy is 3.69 eV (3.9 across c and 3.2 along c). The plasmon is given for light polarised across c, where the crystal conducts best. That polarisation's ε₁ first rises through zero at 1.55 eV, but with an ε₂ of 15 that is too damped to count as a plasmon. The lowest zero that is sharp, or has little loss, is the plasmon at 19.34 eV.", "For light polarised across c, the ε₂ of the transitions between bands is already over 1 at 0.3 eV, the lowest energy that is looked at, so no onset is given. A clear window, in which it stays under 1 just above the plasmon, is looked for only where the plasmon lies under 5 eV.", "At 633 nm, depending on the polarisation, it reflects 50% across c and 48% along c, a contrast of 2 points.", "The absorption of a small sphere of it in water has no strong, clear peak between 0.5 and 5 eV, but rises to 69 μm² per μm³ by 5 eV. The sphere's plasmon needs ε₁ near −3.5 and a small ε₂.", "From 2.67 eV to 4.92 eV, ε₁ is negative for one polarisation and positive for another, and that is the widest of several such stretches. But to count as hyperbolic it has to be larger in size than ε₂ in both, and no such range is 0.05 eV wide. Within that stretch it comes nearest at 4.24 eV, where ε is −2.9 + 8.5i across c and 2.6 + 7.2i along c."]}, "run_times": {"this_property": ["r²SCAN single point with independent-particle optics (12 atoms, 243 k-points, 194 bands, k·p interpolation between the k-points): 2.3 min on 4 vCPUs (Intel Xeon)."]}}